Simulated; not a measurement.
{"formula": "Y3Ga3V2O12", "space_group": "C2/c", "property": "orbital make-up of the electronic states", "method": {"name": "r²SCAN+U (U = 1 eV on V), with Löwdin's projections of the states", "program": "our DFT code", "known_error": "In our tests on eleven compounds of Cr to Ni, VASP's U, which acts on other orbitals than our DFT code's, gave the d states 1 to 9 points more of the valence edge, in one made the lowest empty state another band's, and moved the d states' centre up by up to 0.4 eV and the anion's p down by up to 0.6 in the five where those were compared, while another choice of orbitals often changes a share by 10 to 60% of itself."}, "notes": ["Our DFT code projects the states on free atoms' orbitals, made orthogonal by Löwdin's method, and our own script averages over energy, so counts and shares are approximate.", "A shell's centre is the mean energy of the middle 80% of its filled states, over all its element's atoms, and its marks are the means around their 10% and 90% points. Its count includes its share of the bonds, so a formally empty shell has one too.", "What a shell has below the lowest energy that is counted, as in the 2s bands of N, O and F, is left out, so its count can be short.", "Energies are from the valence-band top, and states are counted down to −12 eV, or −17 for Ga 4s. A shell may have gaps between its marks, so its centre is a mean and needn't be a level. Weight in a distant band can pull a mark far out, and the centre too.", "The U lowers the filled states of the shell that it acts on and raises the empty ones, so these figures depend on its size.", "The shares of the highest filled and the lowest empty state are means over any states that are degenerate with them. Those within 0.3 eV can differ, since a flatter band nearby can outweigh that state.", "The rest of the states lies in shells that aren't named, such as most elements' outer s, or in no orbital, as between the atoms. Most metals' empty p shells aren't projected on, so their neighbours' counts and shares take in part of that weight.", "The d shell of Y is wide enough to take in part of the neighbours' states, so its weight in the filled states can be too high.", "The remaining notes are on the crystal's structure and ground state.", "In our tests on oxides, the gap in r²SCAN with a U missed measured ones by 0.5 eV on average, and was about as often too wide as too narrow.", "r²SCAN+U can choose the wrong magnetic order, or give one to a crystal that really has none.", "With a U, an order of the d orbitals can distort a crystal far more than it really does."], "caution": "The crystal's structure or ground state is in some doubt; see the notes after the results.", "structure": {"cell": {"a": 12.356, "b": 17.44, "c": 10.686, "beta": 125.32}, "sites": [["Y", "4e", 0, 0.1246, 0.25], ["Y", "4e", 0, 0.6249, 0.25], ["Y", "8f", 0.0631, 0.1877, 0.6255], ["Y", "8f", 0.1881, 0.4377, 0.3754], ["Ga", "8f", 0.0615, 0.3126, 0.1239], ["Ga", "8f", 0.1881, 0.0631, 0.8757], ["Ga", "8f", 0.2493, 0.1245, 0.2501], ["V", "4a", 0, 0, 0], ["V", "4b", 0, 0.5, 0], ["V", "4c", 0.25, 0.25, 0], ["V", "4d", 0.25, 0.25, 0.5], ["O", "8f", 0.0056, 0.4108, 0.1236], ["O", "8f", 0.0576, 0.2356, 0.4158], ["O", "8f", 0.0744, 0.1037, 0.0935], ["O", "8f", 0.0806, 0.2926, 0.9688], ["O", "8f", 0.108, 0.0132, 0.4158], ["O", "8f", 0.1308, 0.4522, 0.7057], ["O", "8f", 0.1315, 0.1612, 0.877], ["O", "8f", 0.1382, 0.4575, 0.9686], ["O", "8f", 0.1493, 0.0632, 0.6815], ["O", "8f", 0.176, 0.2979, 0.7942], ["O", "8f", 0.2152, 0.3109, 0.3206], ["O", "8f", 0.2293, 0.1437, 0.4048]], "relaxed_in": "r²SCAN+U (U = 1 eV on V)", "starting_structure": "a guess, made by putting other elements into another crystal's structure, and relaxing or resizing it with learned potentials"}, "values": {"filled_shells": {"Y 4d": {"electrons_per_atom": 1.1, "centre_eV": -4.55, "lower_mark_eV": -6.6, "upper_mark_eV": -2.9}, "Ga 4s": {"electrons_per_atom": 0.5, "centre_eV": -7.18, "lower_mark_eV": -7.8, "upper_mark_eV": -4.8}, "Ga 4p": {"electrons_per_atom": 0.8, "centre_eV": -5.17, "lower_mark_eV": -6.1, "upper_mark_eV": -3.4}, "V 3d": {"electrons_per_atom": 3.1, "centre_eV": -2.11, "lower_mark_eV": -5.6, "upper_mark_eV": -0.1}, "O 2p": {"electrons_per_atom": 5.0, "centre_eV": -4.0, "lower_mark_eV": -6.2, "upper_mark_eV": -2.6}}, "shares_within_0.3_eV_of_the_valence_band_top_percent": {"V 3d": 78, "O 2p": 18, "Y 4d": 1, "Ga 4p": 1, "Ga 4s": 1, "the rest": 2}, "shares_within_0.3_eV_of_the_conduction_band_bottom_percent": {"V 3d": 86, "O 2p": 10, "Y 4d": 1, "Ga 4p": 1, "the rest": 1}, "shares_of_the_highest_filled_state_percent": {"V 3d": 77, "O 2p": 19, "Ga 4p": 1, "Y 4d": 1, "the rest": 2}, "shares_of_the_lowest_empty_state_percent": {"V 3d": 87, "O 2p": 9, "Y 4d": 2, "Ga 4p": 1, "the rest": 2}}, "ground_state": {"method": "r²SCAN+U", "program": "our DFT code", "energy_above_hull_meV_per_atom": 0, "magnetic_order": "antiferromagnetic", "kind_of_order_is_decided_in_this_method": false}, "notes_on_the_results": {"notes": ["The remaining notes are on the crystal's structure and ground state.", "The crystal's structure is within 0.1 Å of space group Ia-3d.", "The crystal's relaxation began in space group Ia-3d with 80 atoms in the primitive cell, and didn't keep that symmetry.", "The magnetic order is undecided, since the lowest states are too close to rank with confidence.", "The electrons with a U may settle in several states, and this is the lowest that a search found in this cell."]}, "run_times": {"this_property": ["Our DFT code, r²SCAN+U single point with density of states (80 atoms, 3×3×3 k-mesh, 7×7×7 k-mesh for the density of states, spin-polarised): 44 min on 16 vCPUs (Intel Xeon)."]}}